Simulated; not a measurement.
{"formula": "TiAl", "space_group": "P4/mmm", "property": "the elastic constants, and the bulk, shear and Young's moduli", "method": {"name": "small strains, starting from the crystal as relaxed in rVV10", "program": "VASP 6.6.1", "run_in": "rVV10", "as_run": ["VASP strained the relaxed crystal, in rVV10."], "in_general": "The cell is strained slightly along each independent direction, its atoms are relaxed, and the elastic constants are read from the stresses, in the ground state's own method and magnetic order. The moduli are Hill's means for a dense polycrystal at 0 K. They say how a perfect crystal gives at first, and nothing of when it yields or breaks. Our DFT code, VASP or ABINIT gives the forces and stresses, and our own scripts fit the constants to them. Outside our DFT code they also relax the atoms, and they correct VASP's stress for its cutoff."}, "notes": ["VASP strained the relaxed crystal, in rVV10."], "values": {"bulk_modulus_in_GPa": 117, "shear_modulus_in_GPa": 71, "Young's_modulus_in_GPa": 177}, "structure": {"cell": {"a": 2.822, "c": 4.066}, "sites": [["Ti", "1a", 0, 0, 0], ["Al", "1d", 0.5, 0.5, 0.5]], "relaxed_in": "rVV10", "starting_structure": "a calculated one from the Materials Project"}, "notes_on_the_results": {"notes": ["Elastic constants in GPa (atoms relaxed under strains of about 2%, x along a and y in the plane of a and b): C₁₁ = 208, C₁₂ = 57.6, C₁₃ = 88.1, C₃₃ = 171, C₄₄ = 116, C₆₆ = 40.9.", "A polycrystal, by Hill's mean: bulk modulus 117 GPa, shear modulus 70.9 GPa, Young's modulus 177 GPa, Poisson's ratio 0.25."]}, "run_times": {"this_calculation": ["The learned potential PET-OMat, finite-difference Hessian to precondition DFT's relaxation, 4 runs (2 atoms): 1 s each on 4 vCPUs (AMD EPYC), summing to 4 s.", "VASP, rVV10 relaxation in a fixed cell for the elastic constants, 4 runs (2 atoms, 16,820 k-points, 1 step): 95 s to 9.7 min each on 16 vCPUs, summing to 20 min.", "Together these used 5.3 vCPU-hours."]}}